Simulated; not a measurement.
{"property": "core-level binding energies and their shifts (XPS)", "surface": "bare Ge(100), with buckled dimers (p(2×2))", "species": "What this step leaves on the surface.", "step": "Dissociative adsorption, on bare Ge(100), with buckled dimers (p(2×2)): AlCl₃ monomer dissociates at its bond to Cl", "equation": "AlCl₃ → AlCl₂* + Cl*", "notation": "A star marks what is bound to the surface. AlCl₃ arrives as a monomer. Such compounds can form dimers or chains, and the energies leave out what it takes to part those.", "molecules": ["AlCl₃, aluminium trichloride"], "structure_from": "r²SCAN+rVV10 in our DFT code relaxed it, after a search with a learned potential. In that functional the step's energy is -1.41 eV, where a negative one is downhill. That doesn't show that the step occurs, and the product may have lower forms.", "series": ["Core levels after a step on several surfaces: AlCl₃ monomer dissociates at its bond to Cl, changing the surface", "Core levels after a step on bare Ge(100), with buckled dimers (p(2×2)): MCl₃ dissociates at its bond to Cl, changing the central atom M", "Core levels after a step on bare Ge(100), with buckled dimers (p(2×2)): AlL₃ dissociates at its bond to L, changing the ligand L"], "slab": "The slab was cut from the bulk crystal, with 7 atomic layers and an H-capped back. The lowest 2 layers and their H are held. Here its cell has 56 Ge, 16 H, Al and 3 Cl in all, on 1.28 nm², which makes 0.78 of the added species per nm². The p(2×2) buckling stands in for the real face's closely related c(4×2).", "definition": "A binding energy is the energy that takes one electron out of that atom's core shell, with the other electrons relaxed and the nuclei held, as in the main line of an X-ray photoelectron spectrum (XPS). It counts from the clean face's vacuum level, with the substrate's own lines held where they are on the clean face, as spectra are aligned in practice. A measured spectrum counts from the sample's Fermi level, and so lies several eV lower, so it's the distances between the lines here, the substrate's included, that compare with one. A shift is this line less the other, so that a positive one is a higher binding energy. Its initial-state part is the change in the depth of the shell's Kohn–Sham level without a hole, and its final-state part is the rest, which is negative where the hole is better screened. Satellites, multiplets and vibrations are left out.", "method": "Plane-wave PAW DFT in VASP 6.6.1, in r²SCAN, HSE06 and PBEsol, all on that one structure, with a cutoff of 450 eV, real-space projectors, Gaussian smearing of 0.05 eV, a shifted 2×2 mesh, and the Coulomb kernel cut off across the vacuum. The PAW files are Ge_d, H, Al_GW and Cl_GW. Each energy is the difference of two self-consistent total energies, with and without the hole (ΔSCF). The hole is spherical and has no spin, and the rest of the core is frozen. The runs have no spin. The electron leaves the slab. Our own classical correction turns the thin slab, with a hole in every cell, into a thick solid with one hole. It treats the hole as a charge in a layered dielectric (after Komsa and Pasquarello, Phys. Rev. Lett. 110, 095505, 2013), whose permittivity is the slab's own answer to a field in r²SCAN. With a hole the bands' fillings are held, with few or no empty bands, so VASP's warnings of too few bands and of their order are expected. The energy is minimised until a step gains under 3 meV, or for at most 16 steps (twice, if those still gain over 30), in PBEsol from the ground state's orbitals, and then in each other functional from the last one's. That aims at the state which grows out of the ground state, though where the hole pulls an empty level down, electrons can drift into it. Ge's 3d shell is in the valence, so a hole in its 3p shell stands in for one in 3d. HSE06 took one point of that mesh, plus r²SCAN's change from there to the whole mesh. Charges are Bader's, from critic2, and count the hole's own. They're only a rough guide to a shift, since a hole makes its atom's basin swell, and the border between two atoms of one element moves easily. So a species' gain of Bader electrons overstates what the hole draws from the slab, most of all where its atom is bonded to the surface. A bond here is a distance within about 0.4 Å of the sum of two covalent radii. For H that is 0.3 Å, so a line's fragment may be named without an H that bridges to the surface.", "scale": "The calculation gives only differences, so each functional is made to match one measured line of each element, which no shift depends on: Al 2p3/2 at 72.7 eV from the Fermi level in aluminium (as given by Preobrajenski et al., 2021), with HSE06 made to match r²SCAN on AlCl3 gas instead; Cl 2p3/2 at 207.39 eV in HCl gas (as given by Beach, 1985); Ge 3d5/2 at 36.85 eV in GeH4 gas (our estimate from the unresolved doublet's 36.9 eV in Perry and Jolly, 1973, on a later calibration). ", "known_errors": "Our lab check was on bare and ended faces of Si, Ge, diamond and SiC, small organic molecules on Si and Ge, and bare III–V faces. r²SCAN missed 31 measured shifts between two lines of one element in one sample by 0.12 eV on average, or 25% of their mean size (HSE06 by 0.12 eV and PBEsol by 0.14 eV), and by 0.6 at most, and had the right sign in 24 of the 25 of 0.2 eV or more. It missed 6 distances between lines of unlike elements by 0.17 eV on average, or 0.06% (HSE06 by 0.16 eV and PBEsol by 0.24 eV), and by 0.3 at most. In a change of those from one species or surface to another it missed by 0.23 eV, or 25% of the changes' mean size. That met our own marks. It had no case like this one, with such a species on this sort of substrate, so these values' errors may be larger. The scale of Al is set in a metallic crystal, and carries over to other materials less well. On such scales r²SCAN's binding energies of gases were off from measurements by -0.1 to +0.1 eV for Sn, -1.2 to -0.3 eV for Ti, -1.1 to -0.3 eV for Cr, +0.3 to +0.4 eV for Fe and +0.2 to +0.9 eV for Co (at most 0.3%), and no other element was tested. A distance between such a line and another element's has that error too, and shifts between like compounds should be surer. On the molecules by which we chose the PAW files, r²SCAN's shifts differed on average from those of all-electron PySCF, whose whole core relaxes, by 0.15 eV for Al (6%; 6 molecules; 0.09 eV in the final-state part alone), 0.09 eV for Cl (3%; 7 molecules; 0.03 eV in the final-state part alone) and 0.04 eV for Ge (1%; 5 molecules; 0.10 eV in the final-state part alone). In tests on a few insulators and semiconductors, a line moved by 0.03 eV on average and 0.16 at most with the holes twice as far apart, at the same coverage (21 holes, in PBEsol); by 0.03 eV on average and 0.10 at most with a thicker slab (9 holes, in PBEsol); by 0.01 eV on average and 0.08 at most with a finer k-mesh (15 holes, in PBEsol); by 0.03 eV on average and 0.13 at most with a cutoff of 600 eV and exact projectors (9 holes, in r²SCAN). No shift of a surface species from a free molecule was checked against measurements, and such a one also has the error of the face's vacuum level. The lines are for this coverage, and include the field of the species in the other cells. In three PBEsol tests outside metals, a quarter of the coverage moved a line by 0.14 to 0.37 eV, or 14 to 27% of the species' change to the vacuum level. A line also depends on its structure: bonds 0.02 Å shorter moved one molecule's Hf 4f by 0.22 eV.", "substrate": {"about": "Its own lines are of a hole on one atom near the clean slab's middle, which is only 4 Å under its outermost atoms, moved by their initial-state shifts to the mean of that element's atoms there.", "binding_energy_eV": {"Ge 3d5/2": {"r²SCAN": 33.8, "HSE06": 33.82, "PBEsol": 33.82}}, "standard_deviation_of_those_atoms'_levels_in_r²SCAN_eV": {"Ge": 0.07}, "electronic_permittivity_in_the_slab's_middle_in_r²SCAN": 16.8, "change_of_the_vacuum_level_from_the_clean_face's_in_r²SCAN_eV": 0.88}, "lines": [{"line": "Al 2p3/2", "atom": "Al1", "which_is": "Al in AlCl2, bonded to 2 Cl, and to 2 Ge of the surface", "atoms_like_it_with_itself": 1, "bond_lengths_ang": {"Cl": [2.1, 2.14], "surface Ge": [2.57, 2.61]}, "height_over_the_clean_face's_outermost_heavy_atom_ang": 1.4, "binding_energy_eV": {"r²SCAN": 78.35, "HSE06": 78.28, "PBEsol": 78.18}, "shifts": [{"from": "free AlCl3's Al bonded to 3 Cl", "eV": {"r²SCAN": -4.29, "HSE06": -4.36, "PBEsol": -4.22}, "initial-state_part_in_r²SCAN_eV": -1.43, "final-state_part_in_r²SCAN_eV": -2.86}], "in_r²SCAN": {"bader_charge_without_and_with_the_hole_e": [2.15, 1.5], "species'_gain_of_bader_electrons_with_the_hole": 1.27, "correction_for_the_hole's_images_already_included_eV": 2.44}}, {"line": "Cl 2p3/2", "atom": "Cl2", "which_is": "Cl, bonded to Ge of the surface", "atoms_like_it_with_itself": 1, "bond_lengths_ang": {"surface Ge": [2.19]}, "height_over_the_clean_face's_outermost_heavy_atom_ang": 1.5, "binding_energy_eV": {"r²SCAN": 203.04, "HSE06": 202.99, "PBEsol": 203.01}, "shifts": [{"from": "free AlCl3's Cl bonded to Al", "eV": {"r²SCAN": -3.39, "HSE06": -3.44, "PBEsol": -3.43}, "initial-state_part_in_r²SCAN_eV": -0.89, "final-state_part_in_r²SCAN_eV": -2.5}], "in_r²SCAN": {"bader_charge_without_and_with_the_hole_e": [-0.55, 0.08], "species'_gain_of_bader_electrons_with_the_hole": 0.32, "correction_for_the_hole's_images_already_included_eV": 2.49}}, {"line": "Cl 2p3/2", "atom": "Cl3", "which_is": "Cl in AlCl2, bonded to Al", "atoms_like_it_with_itself": 2, "bond_lengths_ang": {"Al": [2.1]}, "height_over_the_clean_face's_outermost_heavy_atom_ang": 3.3, "binding_energy_eV": {"r²SCAN": 203.17, "HSE06": 203.08, "PBEsol": 203.16}, "shifts": [{"from": "free AlCl3's Cl bonded to Al", "eV": {"r²SCAN": -3.26, "HSE06": -3.35, "PBEsol": -3.28}, "initial-state_part_in_r²SCAN_eV": -1.38, "final-state_part_in_r²SCAN_eV": -1.88}], "in_r²SCAN": {"bader_charge_without_and_with_the_hole_e": [-0.8, 0.0], "species'_gain_of_bader_electrons_with_the_hole": 0.37, "range_of_the_like_atoms'_initial-state_shifts_from_this_one_eV": [0.0, 0.31], "correction_for_the_hole's_images_already_included_eV": 2.86}}, {"line": "Ge 3d5/2", "atom": "Ge4", "which_is": "surface Ge bonded to 3 Ge, and to Al of the species", "atoms_like_it_with_itself": 2, "bond_lengths_ang": {"Ge": [2.47, 2.52, 2.52], "species Al": [2.57]}, "height_over_the_clean_face's_outermost_heavy_atom_ang": -0.3, "binding_energy_eV": {"r²SCAN": 33.3, "HSE06": 33.35, "PBEsol": 33.38}, "shifts": [{"from": "the substrate's own line", "eV": {"r²SCAN": -0.5, "HSE06": -0.47, "PBEsol": -0.44}, "initial-state_part_in_r²SCAN_eV": -0.5, "final-state_part_in_r²SCAN_eV": 0.0}], "in_r²SCAN": {"bader_charge_without_and_with_the_hole_e": [-0.38, -0.62], "range_of_the_like_atoms'_initial-state_shifts_from_this_one_eV": [0.0, 0.14], "correction_for_the_hole's_images_already_included_eV": 2.23}}, {"line": "Ge 3d5/2", "atom": "Ge5", "which_is": "surface Ge bonded to 3 Ge, and to Cl of the species", "atoms_like_it_with_itself": 1, "bond_lengths_ang": {"Ge": [2.46, 2.47, 2.52], "species Cl": [2.19]}, "height_over_the_clean_face's_outermost_heavy_atom_ang": -0.5, "binding_energy_eV": {"r²SCAN": 34.33, "HSE06": 34.38, "PBEsol": 34.29}, "shifts": [{"from": "the substrate's own line", "eV": {"r²SCAN": 0.53, "HSE06": 0.56, "PBEsol": 0.47}, "initial-state_part_in_r²SCAN_eV": 0.34, "final-state_part_in_r²SCAN_eV": 0.19}], "in_r²SCAN": {"bader_charge_without_and_with_the_hole_e": [0.48, 0.23], "correction_for_the_hole's_images_already_included_eV": 2.27}}], "agreement_of_the_functionals": {"shifts_whose_sign_they_agree_on": 5, "shifts_whose_sign_they_disagree_on": 0, "their_mean_span": "0.09 eV, or 4% of the shifts' mean size"}, "clean_face's_top_atoms'_binding_energies_in_r²SCAN_eV": ["Ge bonded to 3 Ge, 0.0 Å deep: 33.29", "Ge bonded to 4 Ge, 1.6 Å deep: 33.65", "Ge bonded to 3 Ge, 0.8 Å deep: 33.86"], "structure": {"about": "In Å, with z along the outward normal. The atoms with lines are numbered, and the rest of the species and the slab's nearest atoms follow.", "cell_ang": [[11.313, 0.0, 0.0], [0.0, 11.313, 0.0], [0.0, 0.0, 23.0]], "atoms": ["Al1 0.00 0.00 0.00", "Cl2 4.23 -1.59 0.05", "Cl3 0.68 -0.75 1.83", "Ge4 1.73 0.86 -1.69", "Ge5 3.57 -0.85 -1.89", "Cl -1.65 1.36 0.03", "Ge 2.79 -2.79 -3.19", "Ge 0.11 -0.12 -3.29", "Ge 5.55 0.03 -3.08", "Ge 2.89 2.73 -2.93", "Ge -0.84 -1.79 -1.71", "Ge 4.17 1.43 -4.60", "Ge -1.88 4.65 -1.40"]}, "run_times": ["the ground state of a slab in VASP, in PBEsol and then r²SCAN, with its answer to a field (76 atoms): 905 s on 16 vCPUs (AMD EPYC).", "the ground state of a slab in VASP, in PBEsol and then r²SCAN and then HSE06 (76 atoms): 2,786 s on 16 vCPUs (Intel Xeon).", "a core hole of a slab in VASP, in PBEsol and then r²SCAN, 5 runs (76 atoms): 394 to 846 s each on 16 vCPUs (AMD EPYC, Intel Xeon).", "a core hole of a slab in VASP, in PBEsol and then r²SCAN and then HSE06, 5 runs (76 atoms): 1,215 to 1,720 s each on 16 vCPUs (AMD EPYC, Intel Xeon)."]}